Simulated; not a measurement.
{"formula": "Sc3Ni2Si3", "space_group": "Cmcm", "property": "surface energy and work function", "of": {"face": "(0 0 1)", "terminations": ["ScSi, with Sc at 1.82 Å beneath it as cut", "Sc, with Ni at 0.19 Å beneath it as cut"]}, "method": {"name": "r²SCAN on a slab", "program": "dft", "known_error": "In our r²SCAN tests, work functions were 0.2 eV too low on average and up to 0.7 (37 faces of 16 crystals), and five elements' mean surface energies within 21% of measurement; compounds' are untested."}, "notes": ["The slab has no spin, so any moment that Ni would take up at the face is left out.", "The surface stress is rough: in our test on one face of a metal, it went from 0.8 to 1.9 N/m with the mesh and the thickness.", "The cut breaks 20.9 Sc–Sc (3.24 to 3.63 Å), 15.7 Sc–Si (2.77 to 2.79 Å), 10.5 Sc–Ni (2.90 Å) and 5.2 Ni–Si (2.37 Å) bonds per nm², for the two new faces together.", "The slab's two sides differ, so its energy and stress are their means, and any pair of numbers is in the order of the terminations.", "The slab is bare and stoichiometric. A learned potential (PET-OMat) chose its cut and starting positions, from which r²SCAN relaxed it, with its middle held. A reconstruction may have been missed, and no other thickness was tried."], "values": {"mean_surface_energy_J_per_m2": 1.6, "work_function_eV": [3.62, 3.07], "mean_tensile_surface_stress_averaged_over_directions_N_per_m": 1.0, "outer_atoms_move_out_from_slab_middle_A": [{"Sc": 0.01, "Si": -0.03}, {"Sc": -0.1}]}, "structure": {"cell": {"a": 3.967, "b": 9.63, "c": 13.076}, "sites": [["Sc", "4c", 0, 0.1379, 0.25], ["Sc", "8f", 0, 0.4159, 0.111], ["Ni", "8f", 0, 0.2926, 0.5963], ["Si", "4c", 0, 0.8387, 0.25], ["Si", "8f", 0, 0.1175, 0.0389]], "relaxed_in": "r²SCAN", "starting_structure": "a measured one from the Crystallography Open Database", "slab": {"atoms": 16, "thickness_A": 13.1, "surface_cell": {"a": 3.97, "b": 5.21, "gamma": 67.6}}}, "ground_state": {"method": "r²SCAN", "program": "dft", "energy_above_hull_meV_per_atom": 0, "magnetic_order": "none"}, "run_times": {"this_property": ["The learned potential PET-OMat, first guess at the structure, which DFT may not use (16 atoms): 11 s on 4 vCPUs (AMD EPYC).", "The learned potential PET-OMat, screening and relaxations of candidate slabs, 3 runs (at most 112 atoms): from 26 s (1 face) to 2.8 min (14 faces) on 16 vCPUs (Intel Xeon), summing to 3.7 min.", "r²SCAN relaxation in a fixed cell, 3 runs (cell with vacuum, 5 steps): from 45 s (16 atoms, 100 k-points) to 4.1 min (96 atoms, 12 k-points) on 16 vCPUs, summing to 5.7 min.", "r²SCAN single point, 6 runs: from 19 s (16 atoms, 980 k-points) to 2.4 min (96 atoms, 30 k-points, cell with vacuum) on 16 vCPUs (AMD EPYC), summing to 6.0 min.", "Together these used 4.1 vCPU-hours.", "These runs were for 3 cuts of its faces together."]}}